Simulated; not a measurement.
{"formula": "RuIrO4", "space_group": "Cmmm", "property": "Mössbauer parameters", "of": {"nucleus": "193Ir"}, "method": {"name": "r²SCAN", "program": "dft", "known_error": "These runs use the DFT code's usual PAW data, as the ground state did."}, "notes": ["The hyperfine field rests on the calculated magnetic order, leaves out its orbital and dipolar parts, which can be as large, and isn't given as a value. It has hardly been tested at this nucleus, and may be several times off.", "Spin–orbit coupling is left out, which can move the gradients at and beside Ir. In our tests it moved some heavy elements' by next to nothing, and Bi's in Bi₂Se₃ by over half.", "The gradients are those of the magnetic state, whose order, uneven filling of the orbitals or slight distortion can give a site a gradient or an asymmetry that the structure's symmetry forbids.", "The remaining notes are on the crystal's structure and ground state.", "Without a U, r²SCAN can turn an insulating oxide or halide with moments into a metal.", "The magnetic orders were compared without spin–orbit coupling, which is strong on Ru, and can change which is lowest.", "r²SCAN can give a metal moments that are too large, or that the real one lacks, and can choose the wrong order."], "values": {"sites": {"Ir": {"isomer_shift_mm_per_s": -0.83, "quadrupole_splitting_mm_per_s": -2.37, "Vzz_1e21_V_per_m2": -14.0, "asymmetry": 0.79, "Vzz_axis": "along c", "contact_hyperfine_field_T": null}}}, "structure": {"cell": {"a": 6.344, "b": 6.348, "c": 3.137}, "sites": [["Ru", "2a", 0, 0, 0], ["Ir", "2c", 0.5, 0, 0.5], ["O", "4g", 0.307, 0, 0], ["O", "4j", 0, 0.1919, 0.5]], "relaxed_in": "r²SCAN", "starting_structure": "a calculated one from the Open Quantum Materials Database"}, "ground_state": {"method": "r²SCAN", "program": "dft", "energy_above_hull_meV_per_atom": 0, "magnetic_order": "antiferromagnetic"}, "notes_on_the_results": {"notes": ["The parameters are for atoms at rest. Velocities are for the γ ray of 73 keV. The splitting has the sign of eQVzz, for the ground level's tabulated quadrupole moment Q of +751 mb (Stone, IAEA, INDC(NDS)-0833, 2021).", "At Ir the calculation gives a contact hyperfine field of zero.", "By Löwdin's projections in the DFT code, Ir's d orbitals hold 7.02 electrons, and dxy + dx²−y² − (dxz + dyz)/2 − dz² is 0.00, with z along the axis of Vzz. These counts move charge from anions to cations, so they compare only between sites with like neighbours, and to about 0.03 electron. A positive imbalance makes Vzz more positive, but uneven p orbitals, which aren't counted, often outweigh it.", "The isomer shift is against Ir metal, from the density at the nucleus by a straight line that is fitted to the measured shifts of 7 sites. So few sites make the known error itself unsure, and five of them are complex ions, which we calculated in salts of our own choice.", "The remaining notes are on the crystal's structure and ground state.", "The crystal's relaxation began in space group P2/m with 6 atoms in the primitive cell, and ended within 0.03 Å of the higher symmetry of space group Cmmm."]}, "run_times": {"this_property": ["r²SCAN single point with electric field gradients (12 atoms, 1,400 k-points, spin-polarised): 62 s on 16 vCPUs (Intel Xeon).", "r²SCAN single point with electric field gradients on a coarser k-mesh as a check (12 atoms, 672 k-points, spin-polarised): 2.9 min on 4 vCPUs (Intel Xeon).", "r²SCAN single point (12 atoms, 672 k-points, spin-polarised): 26 s on 16 vCPUs (AMD EPYC).", "Together these used 35 vCPU-minutes."]}}